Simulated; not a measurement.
{"material": "amorphous SiO₂/largely crystalline HfO₂ with an oxide layer of Nb, at 10.9×10¹⁴ cations/cm²", "family": "thinner and thicker dipole layers between amorphous silica and largely crystalline hafnia", "design": {"dopant": "Nb", "codopant": null, "share": 50, "cations": 12}, "added_cations_1e14_per_cm2": {"Nb": 10.88}, "method": "Learned potentials made this structure. NEP89 quenched the two films, and PET-MAD relaxed them, and then, with every mass set to 25 u, melted the middle of the stack at 5000 K, held it at 3200 K for 4.5 ps, cooled it to 1400 K in 9 ps and then to 100 K, and relaxed it. r²SCAN at 500 eV (PAW, Γ point, dipole correction) then relaxed it for up to 12 steps, towards 0.12 eV/Å. Atoms tagged 0 stayed where the potentials put them, and those tagged 2 moved as one body. The undoped stacks' and crystalline oxides' values were calculated beforehand in the DFT code, with the same PAW files. A threshold shift is the vacuum step of a blank, which is the same stack with a layer of HfO₂, less this stack's. The blank's layer has as many cations as this one. What HSE06 adds to the blank is taken from a blank with eight. No cell was tested for whether bonds still join the silica to the hafnia.", "check_against_measurements": "At this dose the method failed its check. With La, Al and Y, mean shifts from the blank were 0.37 V off, where predicting no shift gives 0.29, though the three came out in the measured order. From the stack with no layer, which wasn't the check's zero, they were 0.20 V off. The measured values were interpolated or scaled from other doses, and the other elements and quantities are unchecked at this one. No measured shift was compared for Nb.", "limits": "There is no silicon channel, gate metal or fixed charge, and the layer was put at the interface by hand. The potentials have no explicit long-range electrostatics. PET-MAD's energies favour large dipoles more than r²SCAN's do, so it probably exaggerates differences between layers. The slab's free faces can set its gap. The melt's height is fixed by an assumed volume for each oxide, which the added thickness mostly repeats.", "note": "This is one small glass. Its step scatters from glass to glass by 0.6 to 1.2 V, depending on the layer, so only the mean of many is a prediction. A state's shares are as the DFT code divides it among the atoms, and another division would give other shares.", "zero_of_the_shifts": "The blank only adds HfO₂ to HfO₂, which should shift nothing, yet its vacuum step lies 0.41 ± 0.05 V from that of the stack with no layer, for an unknown cause. So the zero of these shifts is unsure by about that much, and those from the blank were mostly more negative than the measured ones.", "threshold_shift_of_all_cells_V": {"mean": -0.447, "standard_error": 0.063, "cells": 127, "mean_from_the_stack_with_no_layer": -0.03}, "r2SCAN": {"vacuum_step_hafnia_less_silica_eV": -0.105, "slab_gap_eV": 2.227, "highest_filled_state_shares": {"O": 0.93, "Si": 0.0, "Hf": 0.07, "Nb": 0.0}, "lowest_empty_state_shares": {"O": 0.3, "Si": 0.01, "Hf": 0.01, "Nb": 0.68}, "threshold_shift_V": -0.456, "largest_force_left_eV_per_angstrom": 0.074, "dopants": {"Nb": {"effective_coordination_number": 4.97, "oxygen_bond_angstrom": 1.94, "share_of_its_oxygens_on_Si": 0.34, "share_of_its_oxygens_on_Hf": 0.34}}, "Si_O_Si_bridges": 39, "oxygens_on_one_Si": 18, "O_O_bonds": 0}, "structure_from_the_learned_potentials": {"cell_angstrom": [10.5, 10.5, 32.0], "elements": "O O Si Si Si O O O Si O O Si O O Si O Si O Si Si O O O O O Si O Si O O O O Si O Si Si O O Si O O O O Si O O O O O O Si O O Si O O O O O O Si O Si O Si Si O O O Si Si O O O O O O O Hf O O Hf O Hf O Hf Hf O Hf O Hf Hf O O Hf O O O Hf O O O O O O Hf O O Hf O O Hf O O Hf O Hf O Hf O Hf Hf Hf O Hf O Hf O O O Hf O O O O O O O O O Hf O O Hf Nb O O O O O Nb Nb O Nb Nb Nb Nb O O O O Nb O Nb O O Nb O O O O O O O O O O O O Nb O O O O Nb O", "tags": "111000111001100110111010000111100000001000100111101011110011111010111000221111211121221112211211222122211221112111112111122122111212121122111112111111111111111111111111111111111111111111", "positions_angstrom": [[5.823, 8.502, 10.401], [9.748, 5.333, 11.321], [10.432, 9.372, 10.709], [5.177, 0.056, 7.19], [10.236, 8.836, 7.576], [8.065, 0.122, 8.889], [9.185, 2.464, 16.147], [1.325, 10.177, 10.715], [5.767, 2.28, 14.686], [1.141, 4.42, 7.969], [4.697, 5.555, 6.009], [1.465, 2.176, 12.478], [8.879, 6.827, 13.947], [2.021, 5.082, 5.604], [1.091, 3.98, 6.403], [0.949, 5.754, 14.836], [8.559, 3.533, 15.101], [6.965, 6.523, 7.152], [8.043, 0.643, 10.439], [4.778, 4.703, 9.765], [1.124, 6.344, 9.748], [5.476, 10.496, 8.753], [7.822, 6.839, 9.533], [4.266, 1.364, 6.791], [8.49, 2.088, 7.16], [3.159, 6.142, 6.135], [2.283, 10.496, 5.819], [5.39, 10.044, 10.26], [1.949, 5.226, 18.707], [2.402, 1.886, 11.15], [5.338, 6.04, 10.455], [9.384, 10.019, 6.78], [2.674, 8.983, 6.333], [4.204, 9.258, 6.91], [2.622, 1.268, 6.803], [8.585, 3.684, 6.816], [8.774, 4.814, 7.997], [2.877, 6.382, 7.722], [2.452, 0.645, 10.075], [6.706, 0.15, 6.583], [2.934, 7.616, 5.451], [1.292, 8.655, 7.164], [1.681, 5.899, 12.285], [8.154, 0.487, 7.311], [1.854, 2.555, 6.224], [6.469, 0.888, 15.02], [3.174, 4.677, 9.65], [6.872, 3.457, 15.156], [5.158, 3.421, 10.677], [9.471, 7.399, 7.383], [5.595, 3.734, 12.202], [7.084, 4.106, 6.225], [9.174, 10.267, 11.249], [7.298, 7.129, 13.662], [6.55, 0.379, 11.05], [7.09, 6.909, 12.089], [10.009, 3.853, 5.97], [5.543, 4.683, 8.373], [8.337, 2.25, 10.602], [0.04, 7.94, 11.486], [0.523, 6.392, 11.259], [4.68, 0.559, 17.384], [9.12, 2.972, 17.722], [2.164, 1.002, 8.363], [6.566, 7.082, 10.578], [2.068, 5.464, 8.785], [7.146, 4.221, 12.15], [3.826, 10.373, 10.538], [5.554, 2.393, 13.104], [8.352, 6.4, 8.015], [6.032, 5.204, 6.899], [10.206, 9.215, 9.156], [9.432, 3.337, 24.904], [1.926, 10.197, 24.286], [3.552, 5.004, 15.543], [6.36, 8.741, 19.294], [4.476, 4.747, 12.861], [5.0, 7.086, 21.137], [3.369, 8.598, 24.734], [7.689, 6.318, 18.149], [1.79, 1.176, 18.611], [3.688, 8.658, 21.015], [10.011, 8.681, 26.549], [5.995, 3.633, 23.636], [1.957, 1.602, 26.21], [3.138, 1.561, 24.548], [3.594, 1.371, 21.129], [4.914, 5.583, 23.515], [8.813, 5.098, 21.305], [4.186, 3.379, 24.7], [8.744, 1.418, 24.7], [8.749, 1.749, 20.997], [10.317, 5.227, 22.775], [6.868, 4.753, 25.445], [6.128, 0.089, 23.575], [4.946, 1.974, 19.612], [9.823, 7.031, 24.663], [7.27, 7.744, 26.476], [5.994, 6.617, 25.524], [6.318, 6.39, 14.792], [9.937, 10.172, 24.409], [1.562, 3.553, 24.411], [2.038, 8.649, 26.364], [6.789, 2.121, 24.603], [2.154, 1.712, 22.757], [0.683, 6.924, 26.124], [1.78, 6.813, 24.426], [10.088, 1.812, 22.821], [6.527, 7.723, 22.449], [2.435, 3.08, 20.702], [1.95, 5.028, 26.434], [1.15, 3.141, 19.036], [5.408, 3.897, 21.54], [10.389, 6.353, 20.308], [6.827, 5.183, 16.688], [7.298, 0.925, 19.733], [8.777, 5.241, 24.665], [4.433, 5.01, 19.438], [0.66, 10.455, 22.585], [2.119, 0.58, 15.832], [1.16, 6.907, 22.392], [3.08, 5.174, 24.725], [0.569, 3.386, 26.105], [2.449, 5.04, 22.598], [8.44, 8.54, 25.07], [9.953, 1.42, 26.392], [5.986, 3.601, 19.473], [7.621, 1.174, 22.467], [7.731, 9.126, 22.99], [7.436, 10.334, 25.068], [4.093, 5.394, 21.443], [9.973, 5.211, 26.445], [7.116, 10.03, 17.35], [5.454, 8.389, 24.287], [7.467, 6.825, 24.068], [2.971, 8.07, 22.832], [3.999, 6.764, 25.786], [4.365, 0.021, 24.972], [5.288, 6.395, 17.137], [5.287, 9.47, 22.016], [1.067, 3.403, 22.387], [4.734, 1.574, 22.767], [10.257, 4.089, 17.953], [0.745, 10.27, 25.998], [0.369, 10.384, 15.039], [7.715, 6.656, 21.213], [10.353, 3.442, 20.741], [9.113, 3.285, 13.646], [4.214, 10.197, 19.792], [10.28, 0.339, 20.652], [5.896, 0.086, 18.901], [7.837, 8.197, 18.177], [8.276, 8.156, 16.248], [8.977, 3.651, 11.758], [2.81, 5.172, 13.698], [10.138, 6.794, 15.395], [3.296, 1.58, 16.795], [1.464, 8.805, 18.994], [2.711, 3.279, 17.536], [9.687, 1.816, 18.735], [8.74, 5.024, 15.747], [0.346, 10.321, 18.814], [7.07, 8.735, 13.836], [1.004, 6.876, 18.952], [10.493, 10.341, 16.982], [0.218, 8.558, 22.28], [4.38, 7.308, 15.619], [2.397, 6.961, 20.646], [5.244, 8.881, 15.683], [0.032, 6.904, 17.324], [5.307, 3.993, 17.448], [0.979, 0.92, 13.468], [3.005, 7.009, 17.058], [0.145, 2.778, 11.751], [9.311, 8.892, 18.978], [4.328, 2.356, 15.398], [7.602, 3.529, 17.91], [2.142, 3.359, 13.394], [2.371, 10.232, 21.393], [3.644, 5.161, 17.549], [3.466, 7.073, 14.012], [7.844, 4.386, 22.968], [7.809, 3.545, 20.447], [9.008, 10.48, 14.801], [7.299, 9.748, 15.383], [0.512, 8.553, 14.882]]}, "structure_after_r2SCAN": {"cell_angstrom": [10.5, 10.5, 32.0], "elements": "O O Si Si Si O O O Si O O Si O O Si O Si O Si Si O O O O O Si O Si O O O O Si O Si Si O O Si O O O O Si O O O O O O Si O O Si O O O O O O Si O Si O Si Si O O O Si Si O O O O O O O Hf O O Hf O Hf O Hf Hf O Hf O Hf Hf O O Hf O O O Hf O O O O O O Hf O O Hf O O Hf O O Hf O Hf O Hf O Hf Hf Hf O Hf O Hf O O O Hf O O O O O O O O O Hf O O Hf Nb O O O O O Nb Nb O Nb Nb Nb Nb O O O O Nb O Nb O O Nb O O O O O O O O O O O O Nb O O O O Nb O", "tags": "111000111001100110111010000111100000001000100111101011110011111010111000221111211121221112211211222122211221112111112111122122111212121122111112111111111111111111111111111111111111111111", "positions_angstrom": [[5.865, 8.55, 10.408], [9.858, 5.444, 11.324], [10.447, 9.442, 10.698], [5.177, 0.056, 7.19], [10.236, 8.836, 7.576], [8.065, 0.122, 8.889], [9.432, 2.661, 16.019], [1.287, 10.325, 10.703], [5.978, 2.462, 14.647], [1.141, 4.42, 7.969], [4.697, 5.555, 6.009], [1.62, 2.358, 12.384], [9.087, 7.032, 13.844], [2.021, 5.082, 5.604], [1.091, 3.98, 6.403], [1.165, 5.928, 14.752], [8.767, 3.718, 14.99], [6.965, 6.523, 7.152], [8.054, 0.681, 10.428], [4.79, 4.751, 9.767], [1.151, 6.403, 9.707], [5.476, 10.496, 8.753], [7.842, 6.855, 9.518], [4.266, 1.364, 6.791], [8.49, 2.088, 7.16], [3.159, 6.142, 6.135], [2.283, 10.496, 5.819], [5.398, 10.078, 10.268], [2.25, 5.447, 18.627], [2.546, 1.972, 11.081], [5.361, 6.1, 10.43], [9.384, 10.019, 6.78], [2.674, 8.983, 6.333], [4.204, 9.258, 6.91], [2.622, 1.268, 6.803], [8.585, 3.684, 6.816], [8.774, 4.814, 7.997], [2.877, 6.382, 7.722], [2.483, 0.693, 10.061], [6.706, 0.15, 6.583], [2.934, 7.616, 5.451], [1.292, 8.655, 7.164], [1.844, 6.063, 12.222], [8.154, 0.487, 7.311], [1.854, 2.555, 6.224], [6.696, 1.077, 14.984], [3.183, 4.704, 9.663], [7.087, 3.65, 15.07], [5.207, 3.481, 10.67], [9.471, 7.399, 7.383], [5.736, 3.842, 12.151], [7.084, 4.106, 6.225], [9.161, 10.283, 11.244], [7.5, 7.309, 13.58], [6.55, 0.451, 11.029], [7.175, 6.99, 12.052], [10.009, 3.853, 5.97], [5.543, 4.683, 8.373], [8.422, 2.269, 10.562], [0.139, 8.033, 11.485], [0.63, 6.496, 11.245], [4.975, 0.795, 17.276], [9.424, 3.204, 17.582], [2.164, 1.002, 8.363], [6.599, 7.129, 10.563], [2.068, 5.464, 8.785], [7.28, 4.332, 12.006], [3.819, 10.353, 10.522], [5.764, 2.516, 13.062], [8.352, 6.4, 8.015], [6.032, 5.204, 6.899], [10.206, 9.215, 9.156], [9.828, 3.64, 24.754], [2.323, 10.501, 24.136], [3.759, 5.236, 15.459], [6.677, 8.997, 19.204], [4.666, 4.883, 12.832], [5.401, 7.378, 20.985], [3.765, 8.901, 24.584], [7.929, 6.532, 18.06], [2.097, 1.409, 18.423], [4.087, 8.944, 20.886], [10.407, 8.985, 26.399], [6.4, 3.93, 23.517], [2.353, 1.906, 26.06], [3.534, 1.865, 24.398], [3.969, 1.658, 21.009], [5.311, 5.894, 23.37], [9.19, 5.384, 21.156], [4.582, 3.683, 24.55], [9.14, 1.722, 24.55], [9.099, 2.042, 20.864], [10.705, 5.532, 22.621], [7.264, 5.057, 25.295], [6.508, 0.379, 23.442], [5.347, 2.243, 19.491], [10.219, 7.335, 24.513], [7.666, 8.048, 26.325], [6.39, 6.921, 25.374], [6.531, 6.582, 14.716], [10.334, 10.476, 24.259], [1.958, 3.857, 24.261], [2.434, 8.953, 26.214], [7.191, 2.431, 24.48], [2.536, 2.018, 22.619], [1.08, 7.227, 25.974], [2.177, 7.117, 24.275], [10.467, 2.116, 22.662], [6.937, 8.03, 22.29], [2.779, 3.319, 20.538], [2.346, 5.332, 26.283], [1.467, 3.392, 18.898], [5.786, 4.191, 21.401], [10.753, 6.652, 20.146], [7.075, 5.434, 16.566], [7.674, 1.146, 19.607], [9.173, 5.545, 24.515], [4.755, 5.28, 19.325], [1.048, 10.752, 22.45], [2.403, 0.717, 15.705], [1.548, 7.204, 22.25], [3.477, 5.478, 24.575], [0.965, 3.689, 25.955], [2.829, 5.336, 22.433], [8.836, 8.844, 24.92], [10.349, 1.724, 26.242], [6.34, 3.896, 19.358], [7.978, 1.491, 22.334], [8.13, 9.436, 22.833], [7.833, 10.638, 24.918], [4.488, 5.701, 21.326], [10.37, 5.515, 26.295], [7.41, 10.221, 17.244], [5.85, 8.693, 24.137], [7.856, 7.128, 23.91], [3.377, 8.345, 22.684], [4.395, 7.068, 25.636], [4.761, 0.325, 24.822], [5.523, 6.633, 17.037], [5.682, 9.775, 21.861], [1.442, 3.699, 22.242], [5.108, 1.868, 22.64], [10.59, 4.298, 17.754], [1.141, 10.574, 25.848], [0.609, 10.57, 14.948], [8.113, 6.956, 21.034], [10.71, 3.745, 20.591], [9.267, 3.43, 13.522], [4.55, 10.492, 19.65], [10.645, 0.619, 20.516], [6.234, 0.36, 18.786], [8.127, 8.408, 18.106], [8.503, 8.327, 16.151], [9.101, 3.733, 11.648], [2.997, 5.354, 13.642], [10.356, 6.987, 15.3], [3.525, 1.737, 16.73], [1.78, 9.099, 18.804], [3.034, 3.507, 17.42], [9.99, 2.058, 18.61], [8.978, 5.218, 15.605], [0.61, 10.566, 18.688], [7.282, 8.917, 13.728], [1.362, 7.158, 18.796], [10.721, 10.63, 16.844], [0.624, 8.857, 22.135], [4.59, 7.517, 15.52], [2.766, 7.283, 20.47], [5.48, 9.07, 15.578], [0.293, 7.132, 17.212], [5.606, 4.236, 17.338], [1.158, 1.116, 13.387], [3.23, 7.223, 17.008], [0.296, 2.904, 11.618], [9.624, 9.149, 18.858], [4.543, 2.584, 15.345], [7.912, 3.77, 17.782], [2.299, 3.548, 13.282], [2.762, 10.518, 21.278], [3.921, 5.372, 17.476], [3.666, 7.262, 13.914], [8.24, 4.686, 22.815], [8.174, 3.832, 20.299], [9.234, 10.646, 14.683], [7.55, 9.936, 15.275], [0.73, 8.727, 14.797]]}, "run_times": ["melt and quench of 2 cells with the learned potential PET-MAD, 64 runs (186 atoms): 3,165 to 6,610 s each on 4 vCPUs (AMD EPYC, Intel Xeon).", "r²SCAN relaxation, 128 runs (186 atoms): 113 to 1,153 s each on 16 vCPUs (AMD EPYC, Intel Xeon).", "HSE06 single point, 4 runs (186 atoms): 591 to 1,228 s each on 16 vCPUs (AMD EPYC, Intel Xeon)."]}